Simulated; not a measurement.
{"formula": "RhPt6Sb", "space_group": "P4/mmm", "property": "Mössbauer parameters", "of": {"nucleus": "121Sb"}, "method": {"name": "r²SCAN", "program": "dft", "known_error": "In our tests its isomer shifts missed 16 measured ones by 0.5 mm/s on average, and its quadrupole couplings missed 83 measured ones of various elements, three of them Sb's, by 10% in the median."}, "notes": ["The parameters are for atoms at rest. Velocities are for the γ ray of 37.13 keV. The coupling is eQVzz, for the ground level's tabulated quadrupole moment Q of −543 mb (Stone, IAEA, INDC(NDS)-0833, 2021).", "The hyperfine field rests on the calculated magnetic order, leaves out its orbital and dipolar parts, and isn't given as a value. At Sb in Pd₂MnSb it was 15% too large (Phys. Rev. C 13, OSTI 7362589).", "The isomer shift is against InSb, from the density at the nucleus by a straight line that is fitted to the measured shifts of 16 sites. In our tests that line put InSb itself at +0.47 mm/s, and not at zero. How well it ranks similar crystals hasn't been tested.", "Spin–orbit coupling is left out, which can move the gradients at and beside Pt and Sb. In our tests it moved some heavy elements' by next to nothing, and Bi's in Bi₂Se₃ by over half.", "The gradients are those of the magnetic state, whose order, uneven filling of the orbitals or slight distortion can give a site a gradient or an asymmetry that the structure's symmetry forbids.", "The remaining notes are on the crystal's structure and ground state.", "The magnetic orders were compared without spin–orbit coupling, which is strong on Rh, and can change which is lowest.", "r²SCAN can give a metal moments that are too large, or that the real one lacks, and can choose the wrong order."], "caution": "The crystal's structure or ground state is in some doubt; see the notes after the results.", "values": {"sites": {"Sb": {"isomer_shift_mm_per_s": 1.1, "quadrupole_coupling_mm_per_s": 0.56, "Vzz_1e21_V_per_m2": -1.27, "asymmetry": 0, "Vzz_axis": "along c", "contact_hyperfine_field_T": null}}}, "structure": {"cell": {"a": 3.989, "c": 7.951}, "sites": [["Rh", "1a", 0, 0, 0], ["Pt", "1c", 0.5, 0.5, 0], ["Pt", "1d", 0.5, 0.5, 0.5], ["Pt", "4i", 0, 0.5, 0.2425], ["Sb", "1b", 0, 0, 0.5]], "relaxed_in": "r²SCAN", "starting_structure": "a calculated one from the Alexandria database"}, "ground_state": {"method": "r²SCAN", "program": "dft", "energy_above_hull_meV_per_atom": 93, "magnetic_order": "antiferromagnetic", "kind_of_order_is_decided_in_this_method": false}, "notes_on_the_results": {"notes": ["At Sb the calculation gives a contact hyperfine field of zero.", "By Löwdin's projections, Sb's valence shell holds 1.64 s and 3.14 p electrons, of which the p orbital along the axis of Vzz holds 1.06 electrons, and the two across it 1.04 each on average. These counts move charge from anions to cations, so they compare only between sites with like neighbours, and to about 0.03 electron. In our tests an imbalance of under 0.2 electron followed the gradient poorly. In a few test crystals an s electron was worth about −19 mm/s of shift, and a p electron +1.", "The remaining notes are on the crystal's structure and ground state.", "The magnetic order is undecided, since the lowest states are too close to rank with confidence."]}, "run_times": {"this_property": ["r²SCAN single point with electric field gradients, 2 runs (16 atoms, spin-polarised): 32 s (392 k-points) and 35 s (726 k-points) on 16 vCPUs (AMD EPYC).", "r²SCAN single point (16 atoms, 324 k-points, spin-polarised): 31 s on 16 vCPUs (AMD EPYC).", "Together these used 26 vCPU-minutes."]}}